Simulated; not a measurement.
{"formula": "VNiRuIr", "space_group": "Pmmm", "property": "Mössbauer parameters", "of": {"nucleus": "99Ru"}, "method": {"name": "r²SCAN", "program": "dft", "known_error": "In our tests its isomer shifts missed 11 measured ones by 0.06 mm/s on average, of a range of 1.9."}, "notes": ["The parameters are for atoms at rest. Velocities are for the γ ray of 89.4 keV. The coupling is eQVzz, for the excited level's tabulated quadrupole moment Q of +231 mb (Stone, IAEA, INDC(NDS)-0833, 2021).", "The isomer shift is against Ru metal, from the density at the nucleus by a straight line that is fitted to the measured shifts of 11 sites. Four of those are complex ions, which we calculated in salts of our own choice. We haven't compared this nucleus's calculated couplings with measured ones.", "Spin–orbit coupling is left out, which can move the gradients at and beside Ir. In our tests it moved some heavy elements' by next to nothing, and Bi's in Bi₂Se₃ by over half."], "structure": {"cell": {"a": 3.544, "b": 3.754, "c": 3.826}, "sites": [["V", "1a", 0, 0, 0], ["Ni", "1g", 0, 0.5, 0.5], ["Ru", "1f", 0.5, 0.5, 0], ["Ir", "1d", 0.5, 0, 0.5]], "relaxed_in": "r²SCAN", "starting_structure": "a calculated one from the Alexandria database"}, "values": {"sites": {"Ru": {"isomer_shift_mm_per_s": 0.0, "quadrupole_coupling_mm_per_s": 0.41, "Vzz_1e21_V_per_m2": 5.24, "asymmetry": 0.37, "Vzz_axis": "along a"}}}, "ground_state": {"method": "r²SCAN", "program": "dft", "energy_above_hull_meV_per_atom": 0, "magnetic_order": "none"}, "notes_on_the_results": {"notes": ["By Löwdin's projections, Ru's d orbitals hold 7.35 electrons, and dxy + dx²−y² − (dxz + dyz)/2 − dz² is −0.06, with z along the axis of Vzz. These counts move charge from anions to cations, so they compare only between sites with like neighbours, and to about 0.03 electron. A positive imbalance makes Vzz more positive, but uneven p orbitals, which aren't counted, often outweigh it."]}, "run_times": {"this_property": ["r²SCAN single point with electric field gradients, 2 runs (4 atoms): 17 s (7,616 k-points) and 32 s (19,404 k-points) on 16 vCPUs (AMD EPYC).", "r²SCAN single point (4 atoms, 4,056 k-points): 39 s on 4 vCPUs (AMD EPYC).", "Together these used 16 vCPU-minutes."]}}